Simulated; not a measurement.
{"series": "Ions by the loss of F from AlFClₙ, in the gas", "what_changes": "the number of Cl ligands, n", "about": "These values are gathered from the members' own records, and the series may have further members that aren't given here. A pair of members is compared in the methods that have both. The methods disagree on it if two put it in opposite orders, each by more than any stated margin, and it's otherwise too close to tell if one is within that margin. Signs are counted likewise. A percentage is null where the mean size is within the margin. Agreement between methods doesn't show that they're right.", "quantities": [{"quantity": "the threshold at 0 K of dissociative attachment, with the electron on what is lost, in eV", "methods_and_checks": ["A threshold is the least energy that an electron has to bring for the parts at rest, with no barrier or resonance calculated, and a negative one means that the step gives out energy. Single points in PySCF, in a triple-zeta basis with diffuse functions (quadruple zeta for CCSD(T)), on ωB97X-D3(BJ) structures, with a shared spin–orbit shift and, unless the value is vertical, zero-point energy. A member may never have been made. Each ion has the lowest form that any start reached. Other isomers weren't searched for, and may lie lower. Thresholds of attachment aren't checked against measurements."], "members": [{"member": "e⁻ + AlF → Al + F⁻", "ωB97M-V": 3.68, "PBE0-D3(BJ)": 3.48, "r²SCAN-D4": 3.54, "B2GP-PLYP-D3(BJ)": 3.54, "CCSD(T)": 3.61}, {"member": "e⁻ + AlFCl → AlCl + F⁻", "ωB97M-V": 1.09, "PBE0-D3(BJ)": 1.38, "r²SCAN-D4": 1.62, "B2GP-PLYP-D3(BJ)": 1.28, "CCSD(T)": 1.29}, {"member": "e⁻ + AlFCl2 → AlCl2 + F⁻", "ωB97M-V": 3.28, "PBE0-D3(BJ)": 3.1, "r²SCAN-D4": 3.17, "B2GP-PLYP-D3(BJ)": 3.19, "CCSD(T)": 3.32}], "agreement": {"margin": 0.05, "all methods": {"on_each_member's_sign": {"agree": 3, "disagree": 0}, "on_each_pair's_order": {"agree": 3, "disagree": 0}}, "PBE0-D3(BJ) against ωB97M-V": {"on_each_member's_sign": {"agree": 3, "disagree": 0}, "on_each_pair's_order": {"agree": 3, "disagree": 0}, "mean_difference": -0.03, "mean_absolute_difference_as_percent_of_the_mean_size": 8.3, "mean_absolute_difference_in_changes_between_members_as_percent_of_their_mean_size": 18.9}, "r²SCAN-D4 against ωB97M-V": {"on_each_member's_sign": {"agree": 3, "disagree": 0}, "on_each_pair's_order": {"agree": 3, "disagree": 0}, "mean_difference": 0.0933, "mean_absolute_difference_as_percent_of_the_mean_size": 9.7, "mean_absolute_difference_in_changes_between_members_as_percent_of_their_mean_size": 25.9}, "B2GP-PLYP-D3(BJ) against ωB97M-V": {"on_each_member's_sign": {"agree": 3, "disagree": 0}, "on_each_pair's_order": {"agree": 3, "disagree": 0}, "mean_difference": -0.0133, "mean_absolute_difference_as_percent_of_the_mean_size": 5.2, "mean_absolute_difference_in_changes_between_members_as_percent_of_their_mean_size": 12.7}, "CCSD(T) against ωB97M-V": {"on_each_member's_sign": {"agree": 3, "disagree": 0}, "on_each_pair's_order": {"agree": 3, "disagree": 0}, "mean_difference": 0.0567, "mean_absolute_difference_as_percent_of_the_mean_size": 3.9, "mean_absolute_difference_in_changes_between_members_as_percent_of_their_mean_size": 10.4}}}, {"quantity": "the threshold at 0 K of dissociative ionisation, in eV", "methods_and_checks": ["A threshold is the least energy that an electron has to bring for the parts at rest, with no barrier or resonance calculated, and a negative one means that the step gives out energy. Single points in PySCF, in a triple-zeta basis with diffuse functions (quadruple zeta for CCSD(T)), on ωB97X-D3(BJ) structures, with a shared spin–orbit shift and, unless the value is vertical, zero-point energy. A member may never have been made. Each ion has the lowest form that any start reached. Other isomers weren't searched for, and may lie lower. The check that follows covers only the members that are marked as within it. On 16 measured thresholds of dissociative ionisation (of halomethanes, three hydrides and three carbonyls), ωB97M-V is off by a mean of 0.25 eV (2.1%), which passes the limit of 3% that was set beforehand, as do its trends."], "members": [{"member": "e⁻ + AlF → Al⁺ + F + 2 e⁻", "ωB97M-V": 12.67, "PBE0-D3(BJ)": 12.79, "r²SCAN-D4": 12.98, "B2GP-PLYP-D3(BJ)": 12.77, "CCSD(T)": 12.92}, {"member": "e⁻ + AlFCl → AlCl⁺ + F + 2 e⁻", "ωB97M-V": 13.71, "PBE0-D3(BJ)": 13.73, "r²SCAN-D4": 13.88, "B2GP-PLYP-D3(BJ)": 13.77, "CCSD(T)": 13.88}, {"member": "e⁻ + AlFCl2 → AlCl2⁺ + F + 2 e⁻", "ωB97M-V": 14.35, "PBE0-D3(BJ)": 14.26, "r²SCAN-D4": 14.42, "B2GP-PLYP-D3(BJ)": 14.36, "CCSD(T)": 14.49}], "agreement": {"margin": 0.05, "all methods": {"on_each_member's_sign": {"agree": 3, "disagree": 0}, "on_each_pair's_order": {"agree": 3, "disagree": 0}}, "PBE0-D3(BJ) against ωB97M-V": {"on_each_member's_sign": {"agree": 3, "disagree": 0}, "on_each_pair's_order": {"agree": 3, "disagree": 0}, "mean_difference": 0.0167, "mean_absolute_difference_as_percent_of_the_mean_size": 0.6, "mean_absolute_difference_in_changes_between_members_as_percent_of_their_mean_size": 12.5}, "r²SCAN-D4 against ωB97M-V": {"on_each_member's_sign": {"agree": 3, "disagree": 0}, "on_each_pair's_order": {"agree": 3, "disagree": 0}, "mean_difference": 0.183, "mean_absolute_difference_as_percent_of_the_mean_size": 1.4, "mean_absolute_difference_in_changes_between_members_as_percent_of_their_mean_size": 14.3}, "B2GP-PLYP-D3(BJ) against ωB97M-V": {"on_each_member's_sign": {"agree": 3, "disagree": 0}, "on_each_pair's_order": {"agree": 3, "disagree": 0}, "mean_difference": 0.0567, "mean_absolute_difference_as_percent_of_the_mean_size": 0.4, "mean_absolute_difference_in_changes_between_members_as_percent_of_their_mean_size": 5.4}, "CCSD(T) against ωB97M-V": {"on_each_member's_sign": {"agree": 3, "disagree": 0}, "on_each_pair's_order": {"agree": 3, "disagree": 0}, "mean_difference": 0.187, "mean_absolute_difference_as_percent_of_the_mean_size": 1.4, "mean_absolute_difference_in_changes_between_members_as_percent_of_their_mean_size": 6.5}}}, {"quantity": "the threshold at 0 K of dissociative attachment, with the electron on what remains, in eV", "methods_and_checks": ["A threshold is the least energy that an electron has to bring for the parts at rest, with no barrier or resonance calculated, and a negative one means that the step gives out energy. Single points in PySCF, in a triple-zeta basis with diffuse functions (quadruple zeta for CCSD(T)), on ωB97X-D3(BJ) structures, with a shared spin–orbit shift and, unless the value is vertical, zero-point energy. A member may never have been made. Each ion has the lowest form that any start reached. Other isomers weren't searched for, and may lie lower. Thresholds of attachment aren't checked against measurements."], "members": [{"member": "e⁻ + AlF → Al⁻ + F", "ωB97M-V": 6.69, "PBE0-D3(BJ)": 6.2, "r²SCAN-D4": 6.24, "B2GP-PLYP-D3(BJ)": 6.59, "CCSD(T)": 6.52}, {"member": "e⁻ + AlFCl → AlCl⁻ + F", "ωB97M-V": 4.42, "PBE0-D3(BJ)": 4.33, "r²SCAN-D4": 4.58, "B2GP-PLYP-D3(BJ)": 4.54, "CCSD(T)": 4.49}, {"member": "e⁻ + AlFCl2 → AlCl2⁻ + F", "ωB97M-V": 4.19, "PBE0-D3(BJ)": 4.09, "r²SCAN-D4": 4.37, "B2GP-PLYP-D3(BJ)": 4.3, "CCSD(T)": 4.32}], "agreement": {"margin": 0.05, "all methods": {"on_each_member's_sign": {"agree": 3, "disagree": 0}, "on_each_pair's_order": {"agree": 3, "disagree": 0}}, "PBE0-D3(BJ) against ωB97M-V": {"on_each_member's_sign": {"agree": 3, "disagree": 0}, "on_each_pair's_order": {"agree": 3, "disagree": 0}, "mean_difference": -0.227, "mean_absolute_difference_as_percent_of_the_mean_size": 4.4, "mean_absolute_difference_in_changes_between_members_as_percent_of_their_mean_size": 16.0}, "r²SCAN-D4 against ωB97M-V": {"on_each_member's_sign": {"agree": 3, "disagree": 0}, "on_each_pair's_order": {"agree": 3, "disagree": 0}, "mean_difference": -0.0367, "mean_absolute_difference_as_percent_of_the_mean_size": 5.2, "mean_absolute_difference_in_changes_between_members_as_percent_of_their_mean_size": 25.2}, "B2GP-PLYP-D3(BJ) against ωB97M-V": {"on_each_member's_sign": {"agree": 3, "disagree": 0}, "on_each_pair's_order": {"agree": 3, "disagree": 0}, "mean_difference": 0.0433, "mean_absolute_difference_as_percent_of_the_mean_size": 2.2, "mean_absolute_difference_in_changes_between_members_as_percent_of_their_mean_size": 8.8}, "CCSD(T) against ωB97M-V": {"on_each_member's_sign": {"agree": 3, "disagree": 0}, "on_each_pair's_order": {"agree": 3, "disagree": 0}, "mean_difference": 0.01, "mean_absolute_difference_as_percent_of_the_mean_size": 2.4, "mean_absolute_difference_in_changes_between_members_as_percent_of_their_mean_size": 12.0}}}]}